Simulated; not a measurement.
{"material": "amorphous Ge₃₂Se₂₈Te₂₁S₁₉", "nominal_atomic_percent": {"Ge": 32.0, "S": 19.0, "Se": 28.0, "Te": 21.0}, "how_its_cells_were_made": "A learned potential (a NEP) cooled 6 melts of about 100 atoms (starting temperature 1200 K) at 0.7 K/ps, under 0.3 GPa, and another, PET-MAD, annealed them. VASP, in r²SCAN+rVV10 without spin, then relaxed each glass's atoms and volume at 0 K. The melts were cooled under a load, which was chosen to bring six trial glasses near their measured densities. So fast a quench leaves more disorder than a real glass has, and the composition may really crystallise or unmix.", "cell": "Number 4 of 6. One cell's values scatter about the glass's.", "atoms_in_the_cell": {"Ge": 32, "S": 19, "Se": 28, "Te": 21}, "structure": {"method": "A learned potential's quench, last relaxed in r²SCAN+rVV10 by our DFT code.", "cubic_cell_side_angstrom": 14.477, "positions_angstrom": {"Ge": [[2.48, 1.16, 3.09], [2.65, 13.19, 10.65], [1.62, 4.88, 12.61], [5.22, 3.95, 7.97], [5.31, 10.36, 5.64], [0.31, 13.71, 0.81], [10.66, 6.12, 10.19], [12.05, 3.76, 7.03], [2.48, 6.3, 6.91], [5.42, 1.28, 5.29], [9.11, 8.93, 8.66], [13.48, 14.34, 9.66], [0.88, 11.12, 13.03], [13.04, 10.21, 1.11], [5.63, 13.55, 11.06], [11.1, 4.06, 0.66], [5.3, 4.57, 13.11], [0.38, 2.92, 0.82], [6.22, 2.33, 10.23], [2.06, 9.7, 6.39], [13.51, 7.22, 10.77], [9.91, 12.23, 2.01], [3.41, 8.66, 13.71], [6.25, 8.01, 13.07], [2.89, 13.29, 5.56], [12.52, 14.3, 7.39], [8.06, 13.12, 4.5], [11.03, 11.95, 9.6], [1.39, 9.54, 3.84], [12.45, 3.28, 9.83], [9.77, 1.3, 0.85], [8.06, 10.84, 11.58]], "S": [[4.57, 8.77, 11.78], [1.83, 2.86, 13.6], [4.44, 14.38, 6.75], [1.36, 0.22, 4.77], [10.37, 2.6, 13.6], [7.01, 5.96, 12.7], [2.48, 10.58, 0.03], [12.31, 6.52, 8.79], [10.36, 3.95, 10.52], [4.22, 2.38, 9.21], [0.32, 13.28, 13.12], [11.47, 7.09, 12.0], [4.71, 1.05, 3.21], [4.45, 12.6, 9.44], [7.23, 3.85, 8.95], [5.18, 8.31, 0.56], [7.44, 10.2, 9.52], [13.18, 12.18, 10.13], [8.68, 6.91, 9.42]], "Se": [[13.4, 4.76, 0.55], [10.71, 10.05, 1.61], [4.5, 6.19, 8.18], [6.37, 2.5, 12.56], [14.01, 12.04, 2.34], [5.17, 3.61, 5.64], [1.32, 0.37, 9.54], [13.28, 9.99, 13.24], [10.57, 2.79, 2.6], [10.31, 13.5, 7.95], [11.32, 9.68, 8.98], [2.57, 14.24, 1.2], [10.42, 13.05, 4.19], [12.24, 1.16, 11.14], [6.35, 12.01, 12.68], [13.39, 1.09, 1.12], [7.76, 0.93, 5.15], [3.68, 5.16, 11.5], [1.44, 12.08, 7.2], [10.78, 13.67, 0.36], [14.45, 4.83, 10.9], [9.91, 12.28, 11.65], [8.41, 9.03, 13.04], [4.12, 9.88, 7.6], [1.8, 10.95, 10.87], [3.82, 0.07, 12.23], [1.49, 3.29, 2.91], [7.39, 0.27, 10.04]], "Te": [[1.41, 7.02, 14.13], [0.98, 8.04, 8.12], [7.3, 11.79, 6.62], [10.24, 6.52, 0.44], [3.13, 7.15, 4.38], [8.81, 9.15, 5.97], [8.56, 6.89, 2.57], [7.28, 0.99, 1.24], [9.54, 4.51, 6.25], [7.27, 3.76, 1.87], [10.27, 6.73, 4.94], [5.83, 7.94, 4.76], [12.38, 1.53, 5.53], [13.77, 7.98, 2.3], [3.96, 11.66, 3.81], [13.58, 12.23, 6.12], [1.29, 4.01, 6.54], [7.31, 11.96, 2.29], [13.58, 5.23, 5.39], [4.71, 4.3, 1.14], [13.31, 9.15, 4.74]]}}, "density": {"method": "The volume that VASP's r²SCAN+rVV10 gave after the learned potential's quench.", "known_error": "It was about 4% under the measured density in 32 chalcogenide glasses and films.", "g_per_cm3": 4.28}, "thermal_conductivity": {"method": "Calculated by the harmonic theory of Allen and Feldman, in r²SCAN+rVV10 without spin, by our plane-wave PAW DFT code. That relaxed the cell's atoms again at its volume, to 0.003 eV/Å, and found its force constants by perturbation theory, at 300 eV and Γ. They were interpolated to 4×4×4 wavevectors, with the long-ranged forces of the Born charges. A mode's diffusivity sums its couplings to the others by the heat flux, and we gave that sum's delta function a Gaussian's standard deviation of 0.43 meV, which is four spacings of the lower half of the modes. The modes have Bose–Einstein statistics, and the structure is frozen at every temperature. Anharmonicity, the long free paths of sound waves, any electrons' heat and a film's interfaces are left out.", "known_error": "It usually reads low, and it failed its check on changes. For about 35 chalcogenide glasses and films at room temperature, it gave a median of about 0.75 of the measured value, and 0.6 to 1.15 for eight in ten. Most bulk selenides read about 0.7, as did Ge₂Sb₂Te₅, the best-measured film, while one laboratory's films and two Te-rich glasses mostly read high. It followed the changes among bulk Ge–Ga–Se glasses, but among like tellurides it did worse than assuming none. Other temperatures are unchecked, and many such glasses soften or crystallise below 600 K.", "at_300_k_w_per_m_k": 0.148, "along_x_y_and_z_at_300_k_w_per_m_k": [0.152, 0.179, 0.114], "by_temperature_w_per_m_k": {"100 K": 0.133, "150 K": 0.142, "200 K": 0.145, "250 K": 0.147, "300 K": 0.148, "400 K": 0.15, "500 K": 0.15, "600 K": 0.151}}, "dielectric_response": {"method": "Perturbation theory in r²SCAN+rVV10 by our DFT code, on one shifted k-point, with the ions' part from the harmonic modes at Γ. One soft mode can dominate that part in a cell.", "known_error": "These weren't checked against measurements, and defect levels in a quenched cell's gap can inflate them. In 99 chalcogenide cells the electronic constant was a median 6% above that of a method in VASP, and the static one 9%.", "electronic_dielectric_constant": 8.24, "static_dielectric_constant": 16.7, "mean_born_charges_e": {"Ge": 2.46, "S": -1.6, "Se": -1.35, "Te": -0.5}}, "run_times": ["r²SCAN+rVV10 relaxation, perturbation theory with a field and Allen–Feldman sums in our DFT code (100 atoms): 998 s on 16 vCPUs (AMD EPYC)."]}